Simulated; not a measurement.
{"formula": "DyRh3C", "space_group": "Pm-3m", "property": "plasma frequency and Fermi velocity", "method": {"name": "r²SCAN", "program": "Our DFT code and BoltzTraP2 26.3.1", "known_error": "In our tests on 28 metals, its plasma frequencies missed the measured ones by 13% in the median and were mostly too high, most of all in the magnets Fe and FeSn, at 1.7 and 2.6 times the measured."}, "notes": ["BoltzTraP2 interpolated the bands from 110 irreducible k-points. The sums over the Fermi surface are at 300 K, without spin–orbit coupling. The plasma frequency is Drude's, unscreened. All electrons are taken to have one mean free path λ, which isn't calculated. Correlations that make electrons heavier are left out.", "The remaining notes are on the crystal's structure and ground state.", "Dy is calculated as trivalent, with its 4f electrons held in the core, so their moment and levels are left out. Its PAW file is pslibrary's, regenerated with an added f projector that was set by agreement with VASP."], "structure": {"cell": {"a": 4.143}, "sites": [["Dy", "1a", 0, 0, 0], ["Rh", "3c", 0, 0.5, 0.5], ["C", "1b", 0.5, 0.5, 0.5]], "relaxed_in": "r²SCAN", "starting_structure": "a calculated one from the Materials Project"}, "values": {"plasma_frequency_eV": 2.08, "rms_fermi_velocity_1e5_m_per_s": 4.97, "resistivity_times_mean_free_path_1e-16_ohm_m2": 66.7}, "ground_state": {"method": "r²SCAN", "program": "our DFT code", "energy_above_hull_meV_per_atom": 17, "magnetic_order_without_4f_moments": "none"}, "notes_on_the_results": {"notes": ["On their own k-mesh, these sums have 0.096 states per eV and atom at the Fermi level."]}, "run_times": {"this_property": ["Our DFT code, r²SCAN single point with band energies, 3 runs (5 atoms, 686 k-points): from 7 s (bands at 56 k-points) to 10 s (bands at 320 k-points) on 4 vCPUs (AMD EPYC), summing to 25 s.", "BoltzTraP2, band interpolation and Boltzmann transport, 2 runs (5 atoms): 5 s (4 bands, 56 irreducible k-points) and 5 s (6 bands, 110 irreducible k-points) on 4 vCPUs (Intel Xeon).", "Together these used 2.3 vCPU-minutes."]}}